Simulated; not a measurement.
{"property": "segregation of a dopant, solute or vacancy to a planar fault", "host": "Ir", "host_structure": "fcc", "fault": "coherent twin boundary on (1 1 1)", "guest": "Y on a site of Ir", "series": ["Guests on sites of Ir at the coherent twin boundary on (1 1 1) in fcc Ir"], "definition": "A segregation energy is that of the cell with the guest at a site, less that with it at the reference, 8.9 Å from the fault's middle. A negative one means that the fault binds the guest.", "method": "r²SCAN, with plane waves and PAW, in a fixed periodic cell of 192 sites, in which the faults lie 18 Å apart and the guest 9.4 Å from its images. The learned potential PET-MAD, which knows no charge, relaxed 15 starts, with the guest or its neighbours pushed off each site. r²SCAN relaxed every atom, from each ideal site, keeping each start's symmetry. The plane waves faded out smoothly about a cutoff of 570 eV, with Gaussian smearing of 0.2 eV, and energies are taken to zero width. It was relaxed on 4×4×1 k-points, and its energy is on 7×7×2. The DFT code's search for lower electronic states ran on each final structure, on the coarser mesh, and included magnetic ones. PBEsol and RPBE repeated the main sites as single points on r²SCAN's structures, at 330 and 330 eV. The structures were scaled by 0.996 for PBEsol and 1.011 for RPBE, which brings the pure host to that functional's own volume. There is no spin–orbit coupling, and no vibration or temperature. Neighbours are listed out to 3.32 Å, or to 1.22 times the nearest one's distance if that is more.", "known_errors": "No segregation energy has been checked directly. The changes that they imply in an intrinsic fault's energy missed their check against four measured alloys of Cu and Ag, with 5 to 10% of solute: all fell, as measured, but the median error was 75% (8 mJ/m²), and the three of Cu fell too far. Wider or longer cells, or denser k-meshes, moved the energies of ten substitutional solutes in nonmagnetic elemental metals by 0.005 eV (5%) on average, and at most by 0.02. Larger cells weren't tried in compounds. A search with three times the starts and no symmetry changed one of 13 cases drawn at random, none of them an interstitial, by over 0.01 eV. That was Ni in TiN, by 0.06, which can leave its site in several directions. A metal's expansion is an estimate, corrected by the finer mesh's stress and a guessed stiffness, and can differ by 0.05 Å from its relaxed structure's.", "doubts": ["Some of these results are doubtful; see the notes after them."], "segregation_energy_on_the_site_nearest_the_fault's_middle_eV": {"r2SCAN": -0.12, "PBEsol": -0.118, "RPBE": -0.108}, "agreement": "The methods agree on the sign. They span 0.012, or 10% of their mean size.", "lowest_site_near_the_fault": {"height_ang": -2.23, "segregation_energy_eV": {"r2SCAN": -0.205, "PBEsol": -0.175, "RPBE": -0.168}}, "sites": [{"height_ang": 0.0, "segregation_energy_eV": {"r2SCAN": -0.12, "PBEsol": -0.118, "RPBE": -0.108}, "r2SCAN": {"without_the_guest": {"stacking": "hexagonal", "neighbours_ang": "6 Ir at 2.719, 6 Ir at 2.727", "bader_charge_e": -0.02}, "neighbours_ang": "6 Ir at 2.779, 6 Ir at 2.784", "move_off_the_site_ang": 0.0, "bader_charge_e": 1.61, "segregation_on_the_coarser_mesh_eV": -0.136}}, {"height_ang": -2.23, "segregation_energy_eV": {"r2SCAN": -0.205, "PBEsol": -0.175, "RPBE": -0.168}, "r2SCAN": {"without_the_guest": {"stacking": "cubic", "neighbours_ang": "3 Ir at 2.710, 6 Ir at 2.719, 3 Ir at 2.727", "bader_charge_e": 0.01}, "neighbours_ang": "6 Ir at 2.767, 3 Ir at 2.782, 3 Ir at 2.814", "move_off_the_site_ang": 0.05, "bader_charge_e": 1.62, "segregation_on_the_coarser_mesh_eV": -0.194}}, {"height_ang": -4.44, "segregation_energy_eV": {"r2SCAN": 0.089}, "r2SCAN": {"without_the_guest": {"stacking": "cubic", "neighbours_ang": "3 Ir at 2.710, 9 Ir at 2.720", "bader_charge_e": 0.0}, "neighbours_ang": "6 Ir at 2.768, 6 Ir at 2.787", "move_off_the_site_ang": 0.01, "bader_charge_e": 1.61, "segregation_on_the_coarser_mesh_eV": 0.081}}, {"height_ang": -6.66, "segregation_energy_eV": {"r2SCAN": 0.037}, "r2SCAN": {"without_the_guest": {"stacking": "cubic", "neighbours_ang": "12 Ir at 2.720", "bader_charge_e": 0.0}, "neighbours_ang": "6 Ir at 2.769, 3 Ir at 2.790, 3 Ir at 2.795", "move_off_the_site_ang": 0.0, "bader_charge_e": 1.62, "segregation_on_the_coarser_mesh_eV": 0.049}}, {"height_ang": -8.88, "role": "the reference", "stands_at_eV": 0.0, "r2SCAN": {"without_the_guest": {"stacking": "cubic", "neighbours_ang": "12 Ir at 2.719", "bader_charge_e": 0.0}, "neighbours_ang": "6 Ir at 2.769, 6 Ir at 2.791", "move_off_the_site_ang": 0.0, "bader_charge_e": 1.62}}], "change_in_the_fault's_energy_for_each_percent_of_those_sites_mJ_per_m2": {"about": "It's an estimate for dilute guests spread at random, with no segregation. One part sums the energies on the 5 atomic planes of Ir nearest the fault, and is uncertain by about 4.6, from the reference alone. The other is from the fault's own stress, as each per cent changes the lattice by +0.189%, taken as alike along all axes.", "r2SCAN": -10.5, "its_parts": {"from_the_sites": -8.8, "from_the_lattice": -1.7}}, "relaxation_volume_at_the_reference_from_the_cell's_pressure_r2SCAN_ang3": 8.1, "clean_fault_r2SCAN": {"energy_mJ_per_m2": 203, "expansion_along_the_normal_ang": 0.0, "volume_for_each_site_ang3": 14.22}, "perfect_crystal_r2SCAN": {"space_group": "Fm-3m (225)", "unstrained_cell_to_which_the_indices_refer": {"a_ang": 3.845, "b_ang": 3.845, "c_ang": 3.845, "alpha": 90.0, "beta": 90.0, "gamma": 90.0}, "bulk_modulus_at_fixed_shape_and_sites_GPa": 377}, "structures_r2SCAN": {"about": "The atoms are those nearest the guest, in Å from it, with z along the fault's normal.", "cell_ang": [[8.157, -4.709, 0.0], [0.0, 9.419, 0.0], [0.0, 0.0, 35.528]], "at_a_height_of_0.0_ang": ["Y 0.000 0.000 0.000", "Ir 1.392 2.405 0.000", "Ir 2.779 0.003 0.000", "Ir -1.387 -2.409 0.000", "Ir 1.387 -2.409 0.000", "Ir -2.779 0.003 0.000", "Ir -1.392 2.405 0.000", "Ir -1.388 0.802 -2.276", "Ir -1.388 0.802 2.276", "Ir 0.000 -1.603 -2.276", "Ir 0.000 -1.603 2.276", "Ir 1.388 0.802 -2.276", "Ir 1.388 0.802 2.276", "Ir -2.706 -1.562 -2.227", "Ir -2.706 -1.562 2.227", "Ir 2.706 -1.562 -2.227", "Ir 2.706 -1.562 2.227", "Ir 0.000 3.125 -2.227", "Ir 0.000 3.125 2.227", "Ir -4.077 -2.354 0.000", "Ir 0.000 4.708 0.000", "Ir 4.077 -2.354 0.000", "Ir -1.360 -0.785 -4.451", "Ir -1.360 -0.785 4.451", "Ir 0.000 1.570 -4.451", "Ir 0.000 1.570 4.451", "Ir 1.360 -0.785 -4.451", "Ir 1.360 -0.785 4.451", "Ir -2.721 3.140 -2.245", "Ir -2.721 3.140 2.245"], "at_the_reference": ["Y 0.000 0.000 0.000", "Ir 1.384 2.398 0.000", "Ir 2.769 0.000 0.000", "Ir -1.384 -2.398 0.000", "Ir 1.384 -2.398 0.000", "Ir -2.769 0.000 0.000", "Ir -1.384 2.398 0.000", "Ir 1.391 0.803 -2.283", "Ir -1.391 -0.803 2.283", "Ir 1.391 -0.803 2.283", "Ir 0.000 -1.606 -2.283", "Ir 0.000 1.606 2.283", "Ir -1.391 0.803 -2.283", "Ir 2.708 1.563 2.217", "Ir -2.708 -1.563 -2.217", "Ir 0.000 -3.127 2.217", "Ir 2.708 -1.563 -2.217", "Ir -2.708 1.563 2.217", "Ir 0.000 3.127 -2.217", "Ir 4.078 2.355 0.000", "Ir 0.000 4.709 0.000", "Ir 4.078 -2.355 0.000", "Ir 2.722 -3.141 2.232", "Ir 1.360 -3.928 -2.232", "Ir -1.360 3.928 2.232", "Ir -2.722 3.141 -2.232", "Ir 1.361 0.786 4.460", "Ir -1.361 -0.786 -4.460", "Ir 0.000 -1.571 4.460", "Ir 1.361 -0.786 -4.460"]}, "notes_on_the_results": {"doubts": ["The two farthest sites differ by 0.037 eV, or 18% of the largest energy near the fault, so the reference is that uncertain."]}, "run_times": ["r²SCAN relaxation of the perfect crystal, in the DFT code (1 atoms): 14 s on 8 vCPUs (AMD EPYC).", "r²SCAN relaxation of a fault, with single points of it and of the perfect crystal, in the DFT code, in which at least one calculation stopped for want of memory (16 atoms): 831 s on 16 vCPUs (AMD EPYC).", "a search of a guest's sites and forms on the learned potential PET-MAD (192 atoms): 76 s on 16 vCPUs (AMD EPYC).", "r²SCAN runs of the wide cell without a guest, in the DFT code (192 atoms): 145 s on 16 vCPUs (AMD EPYC).", "r²SCAN runs of the wide cell without a guest, in the DFT code (192 atoms): 569 s on 32 vCPUs (AMD EPYC).", "r²SCAN relaxation and single point of a guest at one site, in the DFT code, 5 runs (192 atoms): 2,132 to 3,547 s each on 32 vCPUs (AMD EPYC, Intel Xeon).", "PBEsol search for the perfect crystal's volume, in the DFT code (1 atoms): 5 s on 8 vCPUs (AMD EPYC).", "PBEsol single points on r²SCAN's structures, in the DFT code, 3 runs (192 atoms): 1,273 to 2,249 s each on 16 vCPUs (AMD EPYC).", "RPBE search for the perfect crystal's volume, in the DFT code (1 atoms): 4 s on 8 vCPUs (AMD EPYC).", "RPBE single points on r²SCAN's structures, in the DFT code, 3 runs (192 atoms): 912 to 2,223 s each on 16 vCPUs (AMD EPYC)."]}